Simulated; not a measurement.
{"formula": "Ti3Fe5P4", "space_group": "Pm", "property": "magnetic moments under pressure", "method": {"name": "r²SCAN, from cells of slightly less and more volume with the shape and atoms relaxed, at 0 K", "program": "dft", "known_error": "In our tests of r²SCAN on three strongly magnetic metals, the net moment's fall with pressure was within 12% of the measured one in two of them, but three times too small in YFe₂, and in 29 crystals whose d ln m/d ln V was 1 or more, another meta-GGA found no magnetic order in half, and typically differed by a factor of two in the rest."}, "notes": ["The remaining notes are on the crystal's structure and ground state.", "r²SCAN puts the magnetic metals Cr, Fe and Co too low in energy beside many of their compounds, so one that has been made can seem unstable, most of all where that element is among its competing phases.", "In square sheets of Fe in tetrahedra, r²SCAN gives moments that are too large, and often a gap. Real crystals with such sheets are mostly metals, with smaller moments or, as in FeSe and LiFeAs, no magnetic order.", "r²SCAN can give a metal moments that are too large, or that the real one lacks, and can choose the wrong order."], "structure": {"cell": {"a": 6, "b": 3.522, "c": 6.914, "beta": 91.83}, "sites": [["Ti", "1a", 0, 0, 0], ["Ti", "1a", 0.4959, 0, 0.8483], ["Ti", "1b", 0.5548, 0.5, 0.4867], ["Fe", "1a", 0.3829, 0, 0.2266], ["Fe", "1a", 0.8883, 0, 0.6058], ["Fe", "1b", 0.0582, 0.5, 0.3303], ["Fe", "1b", 0.1662, 0.5, 0.7283], ["Fe", "1b", 0.673, 0.5, 0.1131], ["P", "1a", 0.2595, 0, 0.5266], ["P", "1a", 0.7559, 0, 0.2911], ["P", "1b", 0.3026, 0.5, 0.0515], ["P", "1b", 0.788, 0.5, 0.8071]], "relaxed_in": "r²SCAN", "starting_structure": "a calculated one from the Materials Project"}, "values": {"log_moment_slope_with_log_volume": 3.21, "hydrostatic_bulk_modulus_GPa": 170}, "ground_state": {"method": "r²SCAN", "program": "dft", "energy_above_hull_meV_per_atom": 27, "magnetic_order": "antiferromagnetic"}, "notes_on_the_results": {"notes": ["With 2% less and more volume (steps of 0.02 in ln V), and the shape and atoms relaxed, in the same magnetic order, the pressure changes by +3.56 and −3.24 GPa, which is a bulk modulus of 170 GPa. Each 1% of volume changes a by 0.37%, b by 0.31% and c by 0.32%, and the angles too.", "The integral of the spin density's size, which is 0.85 μB per atom, changes by −6.71% when squeezed and by +6.15% when stretched, so d ln m/d ln V is 3.21.", "The remaining notes are on the crystal's structure and ground state.", "Against the structure on which the magnetic orders were first compared, the lowest one's relaxation shifts atoms by up to 0.04 Å."]}, "run_times": {"this_property": ["r²SCAN relaxation in a fixed cell, 7 runs (24 atoms, 294 k-points, spin-polarised): from 4.5 min (2 steps) to 9.9 min (4 steps) on 16 vCPUs (Intel Xeon), summing to 52 min."]}}